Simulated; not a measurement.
{"formula": "VOF2", "space_group": "C2", "property": "magnetic ordering temperature, exchange couplings and magnons", "method": {"name": "r²SCAN+U (U = 1 eV on V) fit to collinear orders' energies, with a classical Monte Carlo", "program": "The DFT code and UppASD 6.0.2", "known_error": "On oxides and fluorides with a U it was mostly too low, and came within a quarter of the measured ordering temperature for 7 of 9 in our first test but only 1 of 11 in a second, where it gave 0.1 to 2 times the measured one, and it was far too high for a ferromagnetic iodide."}, "notes": ["These values belong to the calculated collinear order, which may well not be the real one, and another order would have others.", "The couplings are from the energies of collinear orders, with the relaxed crystal held. 24 runs were made, in cells of up to 48 atoms. The k-meshes have 16 to 35 points.", "The Curie–Weiss temperature is much rougher than an ordering temperature, and can have the wrong sign where couplings compete.", "A coupling's neighbours are the number of such pairs that an atom of its first site has, on average.", "With the same couplings, quantum spins S would have mean-field and Curie–Weiss temperatures (S + 1)/S times as large as these classical ones.", "With a U the couplings and magnons may still be too strong. Classical spins order too low, which can hide that in the temperature.", "An element's sites are numbered as they come in the structure.", "The remaining notes are on the crystal's structure and ground state.", "In our tests on five chlorides and bromides, the gap in r²SCAN with a U was up to 1.5 eV too narrow. We have tested no fluoride, whose gap may be several eV too narrow.", "r²SCAN+U can choose the wrong magnetic order, or give one to a crystal that really has none.", "A U can give moments to a compound with one d electron that really has none, as it does the metal SrVO₃, and VO₂, whose ions really pair."], "caution": "Some of these results are doubtful; see the notes after them.", "structure": {"cell": {"a": 22.572, "b": 5.09, "c": 5.312, "beta": 101.2}, "sites": [["V", "4c", 0.081, 0, 0.1266], ["V", "4c", 0.0853, 0.4887, 0.6225], ["V", "4c", 0.2486, 0.4994, 0.7305], ["O", "4c", 0.0697, 0.8231, 0.364], ["O", "4c", 0.0981, 0.2425, 0.8148], ["O", "4c", 0.2367, 0.2592, 0.5209], ["F", "2a", 0, 0.1342, 0], ["F", "2b", 0, 0.4265, 0.5], ["F", "4c", 0.0624, 0.7398, 0.8588], ["F", "4c", 0.1019, 0.3252, 0.3139], ["F", "4c", 0.1662, 0.926, 0.1538], ["F", "4c", 0.1664, 0.6302, 0.6818], ["F", "4c", 0.2342, 0.3114, 0.0264]], "relaxed_in": "r²SCAN+U (U = 1 eV on V)", "starting_structure": "a calculated one from the Materials Project"}, "values": {"curie_temperature_K": null, "mean_field_temperature_K": 188, "curie_weiss_temperature_K": 52, "model_keeps_the_order": null, "magnon_bandwidth_meV": null, "mean_spins_with_what_they_induce_μB": {"V1": 1.0, "V2": 1.0, "V3": 1.0}, "chief_couplings": [{"pair": "V3–V3", "distance_Å": 3.54, "neighbours": 2, "spins": "parallel", "J_meV": 23.1}, {"pair": "V3–V3", "distance_Å": 3.82, "neighbours": 2, "spins": "parallel", "J_meV": 0.26}, {"pair": "V3–V3", "distance_Å": 5.09, "neighbours": 2, "spins": "parallel", "J_meV": 0.8}, {"pair": "V1–V2", "distance_Å": 3.61, "neighbours": 1, "spins": "opposed", "J_meV": -1.2}, {"pair": "V1–V2", "distance_Å": 3.67, "neighbours": 1, "spins": "opposed", "J_meV": 0.21}, {"pair": "V1–V2", "distance_Å": 3.75, "neighbours": 1, "spins": "opposed", "J_meV": -1.4}, {"pair": "V1–V2", "distance_Å": 4.9, "neighbours": 1, "spins": "opposed", "J_meV": 0.33}, {"pair": "V2–V3", "distance_Å": 3.62, "neighbours": 1, "spins": "parallel", "J_meV": -0.27}, {"pair": "V1–V1", "distance_Å": 3.64, "neighbours": 1, "spins": "parallel", "J_meV": 1.3}, {"pair": "V1–V3", "distance_Å": 3.77, "neighbours": 1, "spins": "opposed", "J_meV": -2.6}, {"pair": "V1–V3", "distance_Å": 5.13, "neighbours": 1, "spins": "opposed", "J_meV": 0.33}]}, "ground_state": {"method": "r²SCAN+U", "program": "dft", "energy_above_hull_meV_per_atom": 21, "magnetic_order": "ferrimagnetic", "kind_of_order_is_decided_in_this_method": false}, "notes_on_the_results": {"notes": ["They are fitted to E = −Σ J e·e over pairs of unit vectors, so a positive J favours parallel spins. There are 16 couplings, out to 5.1 Å, which take in those of longer bonds. Of the couplings, 5 are too small to tell from none, and taken as none. The fit has no separate term for one bond within that reach, at 5.14 Å, so its coupling is either missing or taken in by others. The fit misses the energies by 0.11 meV per spin, where those energies span 19 meV per spin.", "All of one atom's couplings add up to: V1 +5.73, V2 +1.87, V3 +50.4 meV. In such a sum each counts as positive where it favours this order. In the model, parallel spins lie 3.0 meV per spin above this order, with the structure held.", "Cooled in UppASD, the model ends in a spiral or canted state, 0.03 meV per spin below this order. That gain is 0.3% of the cooled state's energy. In that state the V1–V3 pairs at 3.77 Å that are opposed in this order have a mean cosine of −0.83, and the V1–V2 pairs at 4.90 Å that are opposed in this order have a mean cosine of −0.04. The gain is under twice what the fit misses its own energies by, so it doesn't show which state is really lower.", "In a classical Monte Carlo (UppASD) the cooled state orders at 27 K, against 188 K in mean field. Since that state isn't the collinear order that was calculated, only the mean-field figure, which is nearly the same for both, is given as a value. In one direction its order has next to no stiffness, since its layers or chains are hardly coupled or since couplings cancel, and a lone layer or chain of such spins never quite orders. So the Monte Carlo's figure is only an estimate: the temperature at which the order spreads across the finite sample that was simulated, or across one of its layers. Whether and where the real crystal orders would depend on its anisotropy and on quantum fluctuations, which are left out. In a ferrimagnet the Curie–Weiss temperature describes only the susceptibility far above the transition, and says little about the transition itself.", "The remaining notes are on the crystal's structure and ground state.", "The crystal lies 21 meV per atom above another structure of this formula, one from our own calculations in space group Cc.", "The magnetic order is undecided, since the lowest states are too close to rank with confidence."]}, "run_times": {"this_property": ["r²SCAN+U single point, 3 runs (24 atoms, 35 k-points, spin-polarised): 59 to 70 s each on 4 vCPUs (Intel Xeon), summing to 3.2 min.", "r²SCAN+U single point, 21 runs (spin-polarised): from 17 s (48 atoms, 16 k-points) to 69 s (48 atoms, 18 k-points) on 16 vCPUs, summing to 13 min.", "UppASD, classical Heisenberg Monte Carlo temperature scan with the model's ground state (6 spins and 21 couplings per cell, supercells of some thousands of spins): 25 s on 16 vCPUs (Intel Xeon).", "Together these used 3.9 vCPU-hours."]}}